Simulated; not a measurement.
{"series": "Capture at the (+3/+2) level of Cl on a group-IV site, in several hosts", "what_changes": "the host", "about": "These values are gathered from the members' own records, and the series may have further members that aren't given here. A pair of members is compared in the methods that have both. The methods disagree on it if two put it in opposite orders, each by more than any stated margin, and it's otherwise too close to tell if one is within that margin. Signs are counted likewise. A percentage is null where the mean size is within the margin. Agreement between methods doesn't show that they're right.", "quantities": [{"quantity": "the level above the valence band, in eV", "methods_and_checks": ["DFT, in supercells of 120 to 224 sites, with the screened hybrid HSE06, r²SCAN with 1/ε∞ of exact exchange (DD-r²SCAN), the middle-range hybrid HISS and plain r²SCAN. Each has its own band edges and its own curves, along the line between the two charges' minima. A small v is a vacancy. HSE06's levels passed their lab check, missing 55 measured ones, mostly in Si, Ge and GaN, by 0.13 eV on average (10% of the gap), while HISS's and r²SCAN's failed it. HSE06's differences within a host missed by 0.14 eV, nearly their own mean size, its only three in oxides were about 0.4 eV too shallow, and no gate oxide or silicon nitride was checked."], "members": [{"member": "Cl_C in 3C-SiC", "HSE06": 1.43, "DD-r²SCAN": 1.65, "HISS": 1.91, "r²SCAN": 0.97}, {"member": "Cl_C in 4H-SiC", "note": "It lies on the hexagonal site of C. Its own record has further notes.", "HSE06": 1.8, "DD-r²SCAN": 1.87, "HISS": 2.15, "r²SCAN": 1.31}], "agreement": {"margin": 0.03, "all methods": {"on_each_member's_sign": {"agree": 2, "disagree": 0}, "on_each_pair's_order": {"agree": 1, "disagree": 0}}, "DD-r²SCAN against HSE06": {"on_each_member's_sign": {"agree": 2, "disagree": 0}, "on_each_pair's_order": {"agree": 1, "disagree": 0}, "mean_difference": 0.145, "mean_absolute_difference_as_percent_of_the_mean_size": 9.0, "mean_absolute_difference_in_changes_between_members_as_percent_of_their_mean_size": 40.5}, "HISS against HSE06": {"on_each_member's_sign": {"agree": 2, "disagree": 0}, "on_each_pair's_order": {"agree": 1, "disagree": 0}, "mean_difference": 0.415, "mean_absolute_difference_as_percent_of_the_mean_size": 25.7, "mean_absolute_difference_in_changes_between_members_as_percent_of_their_mean_size": 35.1}, "r²SCAN against HSE06": {"on_each_member's_sign": {"agree": 2, "disagree": 0}, "on_each_pair's_order": {"agree": 1, "disagree": 0}, "mean_difference": -0.475, "mean_absolute_difference_as_percent_of_the_mean_size": 29.4, "mean_absolute_difference_in_changes_between_members_as_percent_of_their_mean_size": 8.1}}}, {"quantity": "the mean of the two charges' relaxation energies, in eV", "methods_and_checks": ["DFT, in supercells of 120 to 224 sites, with the screened hybrid HSE06, r²SCAN with 1/ε∞ of exact exchange (DD-r²SCAN), the middle-range hybrid HISS and plain r²SCAN. Each has its own band edges and its own curves, along the line between the two charges' minima. A small v is a vacancy. These missed their lab check: 20 in HSE06, mostly in GaN, were too large by 0.17 eV on average (53% of their mean), as an offset and not a factor, though changes within a host were good to 28%."], "members": [{"member": "Cl_C in 3C-SiC", "HSE06": 0.13, "DD-r²SCAN": 0.14, "HISS": 0.14, "r²SCAN": 0.13}, {"member": "Cl_C in 4H-SiC", "note": "It lies on the hexagonal site of C. Its own record has further notes.", "HSE06": 0.47, "DD-r²SCAN": 0.57, "HISS": 0.59, "r²SCAN": 0.48}], "agreement": {"margin": 0.03, "all methods": {"on_each_member's_sign": {"agree": 2, "disagree": 0}, "on_each_pair's_order": {"agree": 1, "disagree": 0}}, "DD-r²SCAN against HSE06": {"on_each_member's_sign": {"agree": 2, "disagree": 0}, "on_each_pair's_order": {"agree": 1, "disagree": 0}, "mean_difference": 0.055, "mean_absolute_difference_as_percent_of_the_mean_size": 18.3, "mean_absolute_difference_in_changes_between_members_as_percent_of_their_mean_size": 26.5}, "HISS against HSE06": {"on_each_member's_sign": {"agree": 2, "disagree": 0}, "on_each_pair's_order": {"agree": 1, "disagree": 0}, "mean_difference": 0.065, "mean_absolute_difference_as_percent_of_the_mean_size": 21.7, "mean_absolute_difference_in_changes_between_members_as_percent_of_their_mean_size": 32.4}, "r²SCAN against HSE06": {"on_each_member's_sign": {"agree": 2, "disagree": 0}, "on_each_pair's_order": {"agree": 1, "disagree": 0}, "mean_difference": 0.005, "mean_absolute_difference_as_percent_of_the_mean_size": 1.7, "mean_absolute_difference_in_changes_between_members_as_percent_of_their_mean_size": 2.9}}}, {"quantity": "the classical barrier to capturing a hole, in eV, where the level is in the gap and the curves give one under 2.5", "methods_and_checks": ["DFT, in supercells of 120 to 224 sites, with the screened hybrid HSE06, r²SCAN with 1/ε∞ of exact exchange (DD-r²SCAN), the middle-range hybrid HISS and plain r²SCAN. Each has its own band edges and its own curves, along the line between the two charges' minima. A small v is a vacancy. These missed their lab check: half of 16 in HSE06 were 0.12 to 2.3 eV where the measured activation energy is under 0.09, so a high one doesn't show that the real capture is slow."], "members": [{"member": "Cl_C in 3C-SiC", "note": "HSE06's is over 2.5."}, {"member": "Cl_C in 4H-SiC", "note": "It lies on the hexagonal site of C. Its own record has further notes."}]}]}